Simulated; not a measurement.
{"material": "amorphous Sb₁₈Ga₁₃Te₄₅.₅Se₂₃.₅", "family": "chalcogenide glasses", "design": {"Ge": 0, "As": 0, "Sb": 18, "Si": 0, "Ga": 13, "chalcogens": {"Te": 66, "Se": 34}}, "nominal_atomic_percent": {"Sb": 18, "Ga": 13, "Te": 45.54, "Se": 23.46}, "method": "One small cell of this glass, which a learned potential quenched from the melt. r²SCAN-D3 in the DFT code relaxed the atoms without spin, in a cell whose volume the potential had set, and HSE06 was run on the result. A gap lies between a cell's highest filled and lowest empty levels at Γ. The gap without tail states leaves about four orbitals per hundred atoms out of each band. The formation energy is from the elements' crystals, with no correction. The quench is many orders of magnitude faster than any real melt's, and the glass has no hydrogen or pores, so a deposited film may be denser or lighter. This composition may crystallise or unmix when it is really melted. In tests r²SCAN-D3 lowered the potential's resting cells by 20 to 75 meV/atom, so the potential's structures are approximate. No glass with Sb and without Ge was compared with measurements. In such selenides this potential has given Sb four Se at 2.72 Å, where measured Ge–Ga–Sb–Se glasses have three at 2.58 Å, so this network may be its artefact.", "check_against_measurements": "None of these values has been checked against measurements.", "atoms_in_the_cell": {"Ga": 10, "Sb": 14, "Se": 19, "Te": 36}, "shows_crystalline_order": false, "formation_energy_ev_per_atom": -0.166, "r2scan_gap_ev": 0.329, "r2scan_gap_without_tail_states_ev": 1.248, "hse06_gap_ev": 0.429, "hse06_gap_without_tail_states_ev": 1.589, "relaxation": {"converged": true, "steps": 19, "energy_change_ev": -2.449, "largest_force_left_ev_per_angstrom": 0.042}, "structure_from_the_learned_potential": {"cubic_cell_side_angstrom": 13.694, "positions_angstrom": {"Ga": [[8.785, 4.989, 0.67], [12.817, 5.364, 12.716], [6.373, 7.108, 10.467], [11.777, 4.26, 2.526], [12.727, 6.902, 9.239], [6.813, 8.27, 0.15], [10.3, 1.228, 1.986], [10.177, 5.843, 10.796], [6.208, 10.192, 10.107], [7.215, 1.38, 1.399]], "Sb": [[9.415, 12.949, 11.877], [8.02, 3.216, 4.448], [1.565, 4.949, 1.743], [1.17, 13.078, 1.931], [3.074, 8.421, 9.627], [1.057, 4.673, 6.044], [8.654, 6.37, 7.444], [11.413, 11.467, 2.641], [7.474, 7.932, 3.807], [5.917, 11.647, 2.115], [9.056, 1.846, 8.207], [4.933, 3.034, 7.125], [11.777, 12.225, 8.928], [4.627, 3.649, 11.362]], "Se": [[6.075, 3.01, 2.698], [11.571, 13.282, 0.758], [1.282, 10.747, 0.736], [11.623, 2.22, 3.705], [6.593, 5.889, 0.349], [5.938, 8.405, 8.43], [6.127, 13.399, 0.072], [2.282, 3.622, 10.22], [7.681, 8.861, 11.626], [9.533, 5.26, 2.938], [12.374, 4.715, 10.338], [13.318, 5.944, 3.239], [13.46, 12.263, 4.013], [10.426, 7.756, 9.365], [5.701, 1.409, 10.426], [1.176, 6.413, 13.337], [8.466, 0.081, 3.008], [9.044, 2.565, 0.187], [4.209, 6.937, 11.515]], "Te": [[9.76, 8.12, 5.422], [3.569, 2.673, 0.135], [3.906, 6.474, 2.63], [7.586, 12.439, 9.53], [0.832, 12.71, 9.582], [6.412, 5.256, 5.72], [12.782, 9.54, 1.08], [3.635, 12.927, 3.344], [2.898, 0.181, 12.795], [6.609, 0.98, 6.06], [3.742, 0.668, 8.857], [13.017, 6.875, 6.67], [11.234, 10.888, 11.395], [6.125, 10.112, 4.963], [3.247, 7.169, 5.2], [1.961, 9.506, 4.517], [10.561, 6.722, 13.255], [10.698, 0.284, 6.406], [13.422, 2.442, 7.264], [4.61, 9.628, 0.648], [8.592, 9.474, 1.668], [8.811, 11.979, 5.617], [7.792, 4.871, 10.23], [12.84, 3.144, 0.333], [0.346, 0.706, 11.731], [10.302, 4.135, 6.957], [1.514, 0.787, 5.99], [2.793, 5.255, 8.297], [9.057, 10.531, 7.968], [0.41, 8.547, 10.691], [3.832, 10.846, 10.903], [10.848, 1.306, 10.465], [12.659, 10.125, 7.137], [4.764, 12.418, 7.081], [3.238, 2.674, 4.833], [1.735, 10.642, 7.084]]}}, "structure_relaxed_by_dft": {"cubic_cell_side_angstrom": 13.694, "positions_angstrom": {"Ga": [[8.744, 5.054, 0.683], [12.794, 5.448, 12.839], [6.411, 7.095, 10.57], [11.806, 4.163, 2.745], [12.937, 7.048, 9.407], [6.859, 8.446, 0.182], [10.206, 1.346, 1.872], [10.187, 6.01, 10.766], [6.428, 10.134, 10.075], [7.028, 1.466, 1.279]], "Sb": [[9.385, 12.667, 11.955], [8.067, 3.352, 4.2], [1.448, 4.888, 1.743], [1.086, 12.747, 1.446], [3.041, 8.297, 9.655], [1.411, 4.74, 6.064], [8.632, 6.208, 7.564], [11.246, 11.809, 2.748], [7.398, 8.033, 3.78], [5.826, 11.784, 1.912], [9.195, 1.725, 8.01], [5.337, 2.922, 7.337], [11.552, 12.207, 8.933], [4.635, 3.765, 11.774]], "Se": [[6.026, 3.221, 2.564], [11.431, 13.357, 0.671], [1.022, 10.14, 0.972], [11.377, 2.121, 3.803], [6.598, 6.043, 0.426], [6.111, 8.295, 8.485], [6.027, 13.473, 13.566], [2.5, 3.768, 10.217], [7.783, 8.826, 11.645], [9.565, 5.316, 2.983], [12.405, 4.876, 10.474], [13.47, 5.676, 3.617], [13.556, 12.464, 3.792], [10.6, 7.792, 9.224], [5.878, 1.81, 10.562], [1.027, 6.636, 13.572], [8.329, 0.228, 2.889], [8.941, 2.661, 0.115], [4.242, 7.002, 11.617]], "Te": [[9.763, 8.138, 5.397], [3.167, 2.393, 0.121], [3.806, 6.22, 2.837], [7.881, 12.242, 9.51], [0.656, 12.804, 9.262], [6.499, 5.299, 5.695], [12.195, 9.554, 1.34], [3.369, 12.751, 3.082], [3.038, 13.664, 12.526], [5.939, 0.269, 5.492], [3.788, 1.001, 9.033], [0.038, 6.991, 6.941], [11.435, 10.859, 11.559], [5.957, 10.099, 5.018], [3.234, 7.848, 4.91], [1.378, 9.84, 4.141], [10.481, 6.733, 13.251], [10.822, 0.094, 6.444], [13.595, 2.76, 7.281], [4.593, 9.63, 0.653], [8.7, 9.538, 1.746], [8.234, 11.815, 5.421], [7.866, 4.863, 10.261], [12.746, 3.229, 0.46], [0.422, 0.609, 11.559], [10.414, 4.074, 6.931], [1.732, 0.695, 6.758], [3.591, 5.059, 8.287], [9.13, 10.113, 7.424], [0.524, 8.762, 10.893], [3.935, 10.901, 10.453], [10.657, 1.178, 10.49], [12.487, 10.256, 6.966], [4.766, 12.449, 7.692], [3.728, 2.16, 5.069], [1.558, 10.552, 6.828]]}}, "run_times": ["a learned potential's quench at 0.5 K/ps in LAMMPS, 4 melts to a run, 4 runs (400 to 401 atoms): 7,605 to 7,647 s each on 4 vCPUs (AMD EPYC).", "a learned potential's quench of 6 small cells in LAMMPS (79 atoms): 231 s on 4 vCPUs (AMD EPYC).", "r²SCAN-D3 relaxation, 6 runs (78 to 82 atoms): 176 to 790 s each on 16 vCPUs (AMD EPYC, Intel Xeon).", "r²SCAN-D3 single point, 6 runs (78 to 82 atoms): 9 to 32 s each on 16 vCPUs (AMD EPYC, Intel Xeon).", "HSE06 single point, 6 runs (78 to 82 atoms): 28 to 71 s each on 16 vCPUs (AMD EPYC, Intel Xeon)."]}